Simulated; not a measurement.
{"material": "amorphous Si₃₉Al₂₈Y₂₅B₈ oxynitride with 49% N", "family": "silicate glasses and oxynitrides", "design": {"base": "Si", "second": "Al", "second_percent": 28, "third": "B", "third_percent": 8, "fourth": "Y", "fourth_percent": 25, "nitrogen": 49}, "nominal_atomic_percent": {"Al": 11.86, "B": 3.39, "N": 28.25, "O": 29.4, "Si": 16.52, "Y": 10.59}, "method": "One cell of this glass, which learned potentials quenched from the melt and DFT then relaxed. One cell's values scatter about the glass's. Springs kept the hot anions from pairing. So fast a quench leaves more disorder than a real glass has, and the composition may really crystallise or unmix. VASP then calculated the cells in r²SCAN+rVV10 at one k-point, without spin. A cell counts as relaxed if no force is over 0.15 eV/Å. A learned potential proposes how the ions follow a strain or a field, and directions in which it slides are pinned. That can leave one cell's modulus a fifth too high. The moduli are Voigt's averages, an upper bound. Neighbours are counted within 1.32 times the cation's usual distance to its three nearest anions, and their means are over the cations. The mean bond length averages each kind of bond's median. The formation energy is from the elements' crystals and molecules, whose runs had their own cutoff and k-meshes, with no correction. The electrons' responses are plain r²SCAN's. The spectrum is of independent electrons on a finer mesh, with the empty bands raised by HSE06's shift. Tauc's line is fitted where α is 30,000 to 200,000 per cm, and no gap is given where it ends well below the cells' lowest transitions. The index is at 633 nm, from ε∞ in a finite field, with that spectrum's dispersion.", "check_against_measurements": {"summary": "Against measurements on dense films and bulk glasses of oxides and oxynitrides, this method's mean error, and its root-mean-square error in a change, were: density 1% low and 5% (45 cases); Young's modulus 18% low and 21% (29 cases); index 1% high and 3% (34 cases); dielectric constant κ 3% low and 37% (76 cases); Tauc gap 13% low and 23% (31 cases, and 1 with no value). Over amorphous materials of all sorts, they were 1% high and 2% for 50 bond lengths, and 1% high and 13% for 53 coordination numbers. No formation energy or thermal conductivity was compared.", "properties": {"density": {"bar": "met", "least_change_taken_as_resolved": "12%"}, "Young's modulus": {"bar": "missed, with an error in a change of 21% (23% among films), against a bar of 11% and 64% for predicting no change", "least_change_taken_as_resolved": "26%"}, "refractive index": {"bar": "missed, with an error in a change of 4.1% among films, against a bar of 3.5% and 19% for predicting no change", "least_change_taken_as_resolved": "7%"}, "dielectric constant κ": {"bar": "missed, with an error in a change of 37% (45% among films), against a bar of 15% and 90% for predicting no change", "least_change_taken_as_resolved": "45%"}, "Tauc gap": {"bar": "missed, with an error in a change of 23%, against a bar of 9% and 39% for predicting no change", "least_change_taken_as_resolved": "26%"}, "mean bond length": {"bar": "missed, with an error in a change of 2.7% among films, against a bar of 2% and 22% for predicting no change", "least_change_taken_as_resolved": "4%"}, "mean coordination number": {"bar": "missed, with an error in a change of 13% (15% among films), against a bar of 10% and 69% for predicting no change", "least_change_taken_as_resolved": "17%"}}}, "caution": "Some of these results are doubtful; see the notes after them.", "atoms_in_the_cell": {"Al": 12, "B": 3, "N": 28, "O": 29, "Si": 16, "Y": 11}, "density_g_per_cm3": 3.626, "youngs_modulus_gpa": 154.333, "mean_coordination": 4.619, "mean_bond_length_angstrom": 1.987, "formation_energy_ev_per_atom": -2.271, "static_dielectric_constant": 12.435, "refractive_index": 1.948, "tauc_gap_ev": 4.432, "bulk_modulus_gpa": 124.389, "shear_modulus_gpa": 59.67, "electronic_dielectric_constant": 3.679, "hse06_gap_between_levels_at_gamma_ev": 3.409, "failures": [], "structure_from_the_learned_potential": {"cubic_cell_side_angstrom": 10.671, "positions_angstrom": {"Al": [[7.796, 8.464, 6.132], [8.48, 7.148, 8.798], [5.674, 10.43, 1.755], [0.268, 6.067, 3.891], [10.504, 4.034, 9.734], [6.089, 1.78, 7.261], [1.039, 1.527, 8.733], [6.037, 3.802, 9.543], [6.176, 7.868, 2.151], [3.742, 2.615, 6.962], [7.77, 9.406, 0.001], [0.018, 10.331, 10.213]], "B": [[1.278, 3.478, 3.132], [5.455, 4.393, 6.474], [1.504, 7.527, 6.704]], "N": [[5.435, 3.542, 7.715], [10.364, 2.822, 8.34], [0.507, 10.478, 8.387], [0.867, 8.628, 6.207], [2.886, 8.492, 1.605], [0.909, 7.838, 3.466], [10.494, 5.556, 5.627], [1.081, 2.146, 3.109], [2.648, 2.469, 8.486], [5.621, 0.442, 8.478], [7.253, 9.288, 1.85], [4.84, 1.306, 2.475], [4.251, 10.293, 0.27], [2.085, 6.574, 7.383], [6.769, 5.009, 0.33], [7.906, 1.747, 6.959], [5.653, 3.851, 5.198], [1.544, 4.786, 3.174], [4.755, 1.388, 6.009], [0.345, 9.365, 1.086], [9.351, 6.502, 2.982], [1.55, 4.66, 9.767], [9.059, 9.79, 6.364], [5.246, 7.388, 0.598], [5.34, 2.406, 10.579], [8.096, 7.448, 10.671], [2.98, 9.306, 4.448], [4.724, 4.182, 2.194]], "O": [[4.125, 4.682, 9.872], [7.394, 3.487, 2.399], [7.378, 9.046, 8.889], [2.965, 7.428, 10.021], [9.339, 0.89, 2.565], [0.99, 1.14, 10.523], [4.725, 8.603, 8.904], [2.719, 3.632, 5.929], [0.869, 6.664, 1.023], [7.287, 0.325, 4.767], [9.019, 10.662, 10.484], [8.357, 6.955, 6.947], [7.832, 5.374, 4.988], [4.841, 5.674, 6.441], [6.137, 8.988, 6.666], [8.548, 4.375, 7.239], [7.626, 7.966, 4.434], [10.001, 8.184, 8.465], [5.07, 9.006, 3.014], [6.675, 0.33, 0.273], [7.742, 2.992, 9.304], [9.714, 5.685, 9.358], [6.646, 6.178, 2.774], [2.952, 2.79, 0.726], [9.707, 1.565, 5.075], [3.838, 6.749, 3.308], [0.41, 10.346, 4.023], [6.531, 6.405, 8.833], [9.785, 3.608, 0.583]], "Si": [[5.318, 0.77, 10.084], [1.323, 9.071, 4.585], [4.528, 2.642, 1.405], [1.198, 8.107, 1.758], [2.85, 3.557, 9.798], [7.954, 6.463, 3.836], [10.476, 1.212, 3.686], [10.396, 9.405, 7.381], [6.335, 4.633, 1.921], [5.953, 9.478, 8.247], [6.597, 6.624, 10.453], [3.533, 8.335, 3.179], [8.516, 0.664, 5.831], [4.031, 8.56, 10.653], [8.924, 5.526, 6.189], [8.68, 2.897, 7.937]], "Y": [[0.934, 6.925, 9.445], [1.123, 4.377, 7.06], [3.846, 4.866, 4.477], [2.265, 0.553, 1.464], [3.117, 5.803, 1.195], [8.384, 1.957, 0.703], [4.981, 10.19, 5.118], [4.291, 6.424, 8.345], [9.259, 9.233, 2.77], [9.182, 5.67, 0.975], [6.346, 2.283, 4.048]]}}, "structure_relaxed_by_dft": {"cubic_cell_side_angstrom": 10.653, "positions_angstrom": {"Al": [[7.767, 8.456, 6.129], [8.468, 7.12, 8.779], [5.667, 10.404, 1.758], [0.26, 6.088, 3.862], [10.495, 3.997, 9.733], [6.074, 1.766, 7.276], [1.06, 1.508, 8.71], [6.014, 3.807, 9.533], [6.171, 7.852, 2.149], [3.744, 2.613, 6.928], [7.78, 9.388, 10.65], [0.014, 10.34, 10.207]], "B": [[1.263, 3.507, 3.099], [5.456, 4.396, 6.455], [1.511, 7.49, 6.68]], "N": [[5.425, 3.538, 7.695], [10.348, 2.786, 8.329], [0.529, 10.443, 8.384], [0.888, 8.613, 6.199], [2.87, 8.45, 1.584], [0.893, 7.855, 3.458], [10.483, 5.566, 5.597], [1.086, 2.17, 3.115], [2.663, 2.458, 8.461], [5.597, 0.431, 8.469], [7.26, 9.264, 1.848], [4.864, 1.302, 2.495], [4.233, 10.268, 0.28], [2.08, 6.521, 7.351], [6.757, 4.993, 0.337], [7.878, 1.744, 6.924], [5.641, 3.887, 5.162], [1.53, 4.818, 3.122], [4.779, 1.384, 5.991], [0.343, 9.431, 1.124], [9.32, 6.52, 2.979], [1.556, 4.64, 9.815], [9.058, 9.761, 6.358], [5.251, 7.383, 0.595], [5.351, 2.393, 10.576], [8.092, 7.428, 10.644], [2.984, 9.313, 4.421], [4.703, 4.18, 2.189]], "O": [[4.127, 4.656, 9.852], [7.372, 3.476, 2.409], [7.363, 9.011, 8.872], [2.952, 7.395, 9.999], [9.311, 0.918, 2.584], [1.002, 1.161, 10.498], [4.708, 8.579, 8.893], [2.7, 3.622, 5.906], [0.801, 6.701, 1.005], [7.32, 0.267, 4.741], [8.995, 0.018, 10.423], [8.336, 6.941, 6.932], [7.829, 5.347, 4.972], [4.837, 5.687, 6.424], [6.115, 8.983, 6.65], [8.57, 4.352, 7.205], [7.577, 7.947, 4.439], [9.992, 8.148, 8.451], [5.06, 9.003, 2.974], [6.656, 0.294, 0.267], [7.719, 2.981, 9.275], [9.708, 5.645, 9.316], [6.629, 6.164, 2.768], [2.962, 2.77, 0.731], [9.712, 1.58, 5.094], [3.831, 6.745, 3.32], [0.435, 10.367, 4.039], [6.519, 6.361, 8.815], [9.746, 3.589, 0.586]], "Si": [[5.303, 0.762, 10.074], [1.33, 9.072, 4.579], [4.536, 2.628, 1.421], [1.167, 8.133, 1.75], [2.85, 3.531, 9.784], [7.926, 6.449, 3.833], [10.467, 1.237, 3.69], [10.398, 9.375, 7.376], [6.316, 4.625, 1.926], [5.935, 9.455, 8.236], [6.591, 6.606, 10.437], [3.526, 8.325, 3.159], [8.52, 0.65, 5.824], [4.017, 8.534, 10.644], [8.914, 5.524, 6.173], [8.669, 2.878, 7.919]], "Y": [[0.938, 6.885, 9.415], [1.078, 4.352, 7.015], [3.833, 4.876, 4.473], [2.235, 0.553, 1.478], [3.048, 5.753, 1.192], [8.326, 1.96, 0.708], [4.994, 10.187, 5.079], [4.288, 6.403, 8.327], [9.196, 9.24, 2.857], [9.186, 5.665, 0.978], [6.372, 2.287, 4.098]]}}, "notes_on_the_results": {"known_limit": "Over the 6 cells of amorphous Si₃₉Al₂₈Y₂₅B₈ oxynitride with 49% N, 5 of the 20 B atoms have only two neighbours. The learned potential's fast quench often leaves such atoms, so boron's coordination here, and the properties that depend on it, needn't be a real glass's."}, "run_times": ["melt and quench on the learned potential PET-MAD-S 1.6 (with VASP's single points, to correct its pressure), 6 runs (97 to 102 atoms): 6,426 to 9,744 s each on 4 vCPUs (AMD EPYC).", "r²SCAN+rVV10 relaxation in VASP, 6 runs (97 to 102 atoms): 287 to 695 s each on 16 vCPUs (AMD EPYC, Intel Xeon).", "r²SCAN response to a field in VASP, 4 runs (99 to 102 atoms): 773 to 1,303 s each on 16 vCPUs (AMD EPYC, Intel Xeon).", "r²SCAN+rVV10 force constants in VASP, 4 runs (99 to 102 atoms): 456 to 829 s each on 16 vCPUs (AMD EPYC).", "r²SCAN+rVV10 elastic constants in VASP, 6 runs (97 to 102 atoms): 536 to 1,116 s each on 16 vCPUs (AMD EPYC, Intel Xeon).", "HSE06 levels in VASP, 4 runs (99 to 102 atoms): 121 to 705 s each on 16 vCPUs (AMD EPYC, Intel Xeon).", "r²SCAN optical spectrum in VASP, 4 runs (99 to 102 atoms): 423 to 1,318 s each on 16 vCPUs (AMD EPYC, Intel Xeon)."]}